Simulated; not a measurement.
{"formula": "BaCuCrTe3", "space_group": "Cmcm", "property": "plasma frequency and Fermi velocity", "method": {"name": "r²SCAN+rVV10", "program": "The DFT code and BoltzTraP2 26.3.1", "known_error": "In our tests on 28 metals, its plasma frequencies missed the measured ones by 13% in the median and were mostly too high, most of all in the magnets Fe and FeSn, at 1.7 and 2.6 times the measured."}, "notes": ["BoltzTraP2 interpolated the bands from 306 irreducible k-points. The sums over the Fermi surface are at 300 K, without spin–orbit coupling. The plasma frequency is Drude's, unscreened. All electrons are taken to have one mean free path λ, which isn't calculated. Correlations that make electrons heavier are left out.", "These are the figures of the magnetic order that is given, and can change much with that order.", "The remaining notes are on the crystal's structure and ground state.", "r²SCAN+rVV10 can give a metal moments that are too large, or that the real one lacks, and can choose the wrong order."], "caution": "Some of these results are doubtful; see the notes after them.", "structure": {"cell": {"a": 4.264, "b": 14.19, "c": 10.842}, "sites": [["Ba", "4c", 0, 0.2416, 0.25], ["Cu", "4c", 0, 0.5381, 0.25], ["Cr", "4a", 0, 0, 0], ["Te", "4c", 0, 0.9362, 0.25], ["Te", "8f", 0, 0.3728, 0.5412]], "relaxed_in": "r²SCAN+rVV10", "starting_structure": "a calculated one from the Open Quantum Materials Database"}, "values": {"plasma_frequency_eV": 1.45, "rms_fermi_velocity_1e5_m_per_s": 3.49, "resistivity_times_mean_free_path_1e-16_ohm_m2": 87.2, "lowest_plasma_frequency_eV": 0.7, "highest_plasma_frequency_eV": 2.01, "resistivity_times_mean_free_path_along_best_axis_1e-16_ohm_m2": 51.1, "resistivity_times_mean_free_path_along_worst_axis_1e-16_ohm_m2": 298, "spin_polarisation_of_current_percent": 77}, "ground_state": {"method": "r²SCAN+rVV10", "program": "dft", "energy_above_hull_meV_per_atom": 58, "magnetic_order": "ferromagnetic", "kind_of_order_is_decided_in_this_method": false}, "notes_on_the_results": {"notes": ["The plasma frequency is 2.01 eV along c, 1.33 along a and 0.70 along b, with a root mean square of 1.45.", "The resistivity times λ is 51.1 × 10⁻¹⁶ Ω m² along c, 87.1 along a and 298 along b, with a harmonic mean of 87.2.", "The mean plasma frequency is 1.37 eV for the majority spin and 0.49 eV for the minority spin, which add in squares. In these sums the two spins have 0.14 and 0.04 states per eV and atom, with root-mean-square velocities of 3.71 and 2.53 × 10⁵ m/s. With one relaxation time, the current's spin polarisation is 77%, in favour of the majority spin.", "In this method it has few carriers, whose number rests on a slight overlap of the bands, so these figures are only rough.", "The remaining notes are on the crystal's structure and ground state.", "The magnetic order is undecided, since the lowest states are too close to rank with confidence."]}, "run_times": {"this_property": ["r²SCAN+rVV10 single point with band energies, 5 runs (12 atoms, 288 k-points, spin-polarised): from 38 s (bands at 66 k-points) to 72 s (bands at 320 k-points) on 16 vCPUs (AMD EPYC), summing to 4.9 min.", "BoltzTraP2, band interpolation and Boltzmann transport, 3 runs (12 atoms, 11 bands): from 3 s (66 irreducible k-points) to 4 s (134 irreducible k-points) on 4 vCPUs (AMD EPYC), summing to 10 s.", "Together these used 80 vCPU-minutes."]}}